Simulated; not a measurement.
{"formula": "Ag2Au9In", "space_group": "P4/mmm", "property": "Mössbauer parameters", "of": {"nucleus": "197Au"}, "method": {"name": "r²SCAN", "program": "dft", "known_error": "Those of linear gold(I) were 11 to 38% too small, and those of square-planar gold(III) up to 1.9 mm/s off, most of all where the measured one is near zero."}, "notes": ["Spin–orbit coupling is left out, which can move the gradients at and beside Au and In. In our tests it moved some heavy elements' by next to nothing, and Bi's in Bi₂Se₃ by over half."], "caution": "Some of these results are doubtful; see the notes after them.", "structure": {"cell": {"a": 4.154, "c": 12.345}, "sites": [["Ag", "2g", 0, 0, 0.3363], ["Au", "1c", 0.5, 0.5, 0], ["Au", "2e", 0, 0.5, 0.5], ["Au", "2h", 0.5, 0.5, 0.3362], ["Au", "4i", 0, 0.5, 0.1706], ["In", "1a", 0, 0, 0]], "relaxed_in": "r²SCAN", "starting_structure": "a calculated one from the Alexandria database"}, "values": {"sites": {"Au1": {"isomer_shift_mm_per_s": null, "quadrupole_splitting_mm_per_s": -1.04, "Vzz_1e21_V_per_m2": -9.76, "asymmetry": 0, "Vzz_axis": "along c"}, "Au2": {"isomer_shift_mm_per_s": null, "quadrupole_splitting_mm_per_s": -0.52, "Vzz_1e21_V_per_m2": -4.83, "asymmetry": 0.19, "Vzz_axis": "at right angles to c"}, "Au3": {"isomer_shift_mm_per_s": null, "quadrupole_splitting_mm_per_s": -0.35, "Vzz_1e21_V_per_m2": -3.27, "asymmetry": 0, "Vzz_axis": "along c"}, "Au4": {"isomer_shift_mm_per_s": null, "quadrupole_splitting_mm_per_s": -0.63, "Vzz_1e21_V_per_m2": -5.95, "asymmetry": 0.07, "Vzz_axis": "at right angles to c"}}}, "ground_state": {"method": "r²SCAN", "program": "dft", "energy_above_hull_meV_per_atom": 7, "magnetic_order": "none"}, "notes_on_the_results": {"notes": ["The parameters are for atoms at rest. Velocities are for the γ ray of 77.3 keV. The splitting has the sign of eQVzz, for the ground level's tabulated quadrupole moment Q of +547 mb (Stone, IAEA, INDC(NDS)-0833, 2021). A site's number counts its element's sites in the structure's order.", "At Au1 the isomer shift comes out as +0.32 mm/s.", "At Au2 the isomer shift comes out as −0.13 mm/s.", "At Au3 the isomer shift comes out as −0.24 mm/s.", "At Au3, a coarser mesh of k-points changes the quadrupole splitting by 0.03 mm/s.", "At Au4 the isomer shift comes out as −0.11 mm/s.", "By Löwdin's projections in the DFT code, Au1's d orbitals hold 9.73 electrons, and dxy + dx²−y² − (dxz + dyz)/2 − dz² is −0.04, with z along the axis of Vzz; Au2's d orbitals hold 9.79 electrons, and dxy + dx²−y² − (dxz + dyz)/2 − dz² is +0.01, with z along the axis of Vzz; Au4's d orbitals hold 9.75 electrons, and dxy + dx²−y² − (dxz + dyz)/2 − dz² is −0.01, with z along the axis of Vzz. These counts move charge from anions to cations, so they compare only between sites with like neighbours, and to about 0.03 electron. A positive imbalance makes Vzz more positive, but uneven p orbitals, which aren't counted, often outweigh it.", "The isomer shift is against a source in Pt, from the density at the nucleus by a straight line that is fitted to the measured shifts of 12 sites. It misses those by nearly a fifth of their range, so the shift isn't given as a value."]}, "run_times": {"this_property": ["r²SCAN single point with electric field gradients (12 atoms, 864 k-points): 61 s on 4 vCPUs (Intel Xeon).", "r²SCAN single point with electric field gradients on a coarser k-mesh as a check (12 atoms, 432 k-points): 48 s on 4 vCPUs (Intel Xeon).", "r²SCAN single point (12 atoms, 432 k-points): 46 s on 4 vCPUs (Intel Xeon).", "Together these used 10 vCPU-minutes."]}}